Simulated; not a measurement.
{"formula": "CaTiF5", "space_group": "P2_1/c", "property": "refractive index and optical absorption", "method": {"name": "r²SCAN+U by independent particles, moved to HSE06's gap, without excitons, local fields, phonons or spin–orbit coupling", "program": "dft", "known_error": "We have no test on magnets, and in our tests on 54 other crystals with direct gaps over 1.2 eV, it missed the refractive index measured below the gap by 3% on average."}, "notes": ["In a magnet one shift for all transitions is crude, and those within an ion's own shell, which colour many such crystals, are missing.", "The onsets share the error of HSE06's gap. In our tests on 44 magnetic insulators of 3d metals, HSE06 missed the measured gap, mostly an edge of absorption, by 0.7 eV on average, and was usually too wide.", "Coordinates of k are in the reciprocal axes of the conventional cell.", "The remaining notes are on the crystal's structure and ground state.", "In our tests on five chlorides and bromides, the gap in r²SCAN with a U was up to 1.5 eV too narrow. We have tested no fluoride, whose gap may be several eV too narrow.", "r²SCAN+U can choose the wrong magnetic order, or give one to a crystal that really has none.", "A U can give moments to a compound with one d electron that really has none, as it does the metal SrVO₃, and VO₂, whose ions really pair."], "caution": "Some of these results are doubtful; see the notes after them.", "structure": {"cell": {"a": 5.611, "b": 10.139, "c": 7.669, "beta": 109.6}, "sites": [["Ca", "4e", 0.0307, 0.0197, 0.2563], ["Ti", "4e", 0.395, 0.2464, 0.6005], ["F", "4e", 0.1069, 0.1174, 0.558], ["F", "4e", 0.1416, 0.1128, 0.0008], ["F", "4e", 0.3149, 0.6401, 0.3542], ["F", "4e", 0.3421, 0.1933, 0.3361], ["F", "4e", 0.3749, 0.6043, 0.8068]], "relaxed_in": "r²SCAN+U (U = 1.4 eV on Ti)", "starting_structure": "a calculated one from the Alexandria database"}, "values": {"refractive_index_at_long_wavelengths": 1.47, "electronic_permittivity": 2.15, "refractive_index_at_589_nm": 1.48, "refractive_index_at_589_nm_by_polarisation": {"at 8° from c": 1.47, "nearly perpendicular to the bc plane": 1.48, "along b": 1.48}, "birefringence_at_long_wavelengths": 0.019, "birefringence_at_589_nm": 0.014, "abbe_number": 48, "onset_of_direct_absorption_at_1_per_μm_eV": 3.31, "onset_above_band_gap_eV": 0.02, "onset_of_direct_absorption_at_10_per_μm_eV": 8.05, "direct_absorption_at_589_nm_per_μm": 0, "efficiency_of_an_ideal_solar_cell_0.5_μm_thick_by_direct_absorption_percent": 1.6}, "ground_state": {"method": "r²SCAN+U", "program": "dft", "energy_above_hull_meV_per_atom": 14, "magnetic_order": "ferromagnetic", "kind_of_order_is_decided_in_this_method": false}, "notes_on_the_results": {"notes": ["Every transition is moved up by 1.30 eV, which makes the least direct gap 3.31 eV, as in HSE06. The band gap in HSE06 is 3.29 eV, and without phonons nothing is absorbed between the two.", "The transition across r²SCAN+U's least direct gap, at a point near k = (0, 0.11, 0.22), is forbidden or nearly so: its Kane energy 2|p|²/m is under 0.01 eV. No transition at that point up to 3.0 eV higher has a mean Kane energy of 1 eV.", "Some polarisation reaches 1 per μm at 3.31 eV, but from 3.82 to 5.04 eV none does, and only at 7.17 eV do they all. The first polarisation lies at 4° from c and the last nearly perpendicular to the ab plane, 10° apart. In between, the strongest absorption falls back to 0.00 per μm, at 3.99 eV.", "Up to 10 eV, the mean ε₂, smoothed by 0.1 eV, has a peak of 1.3 at 9.0 eV.", "A weaker band lies below the main absorption, and the onset at 1 per μm may be either's.", "The remaining notes are on the crystal's structure and ground state.", "Another structure of this formula, a measured one (COD 1545629) in space group C2/c, lies 14 meV per atom below the crystal.", "The magnetic order is undecided, since the lowest states are too close to rank with confidence."]}, "run_times": {"this_property": ["HSE06 single point with band energies (28 atoms, 24 k-points, bands at 7 k-points, spin-polarised): 2.2 min on 16 vCPUs (Intel Xeon).", "r²SCAN+U single point with independent-particle optics (28 atoms, 108 k-points, 243 bands, k·p interpolation between the k-points, spin-polarised): 5.8 min on 16 vCPUs (Intel Xeon).", "r²SCAN+U single point with independent-particle optics (28 atoms, 108 k-points, 1 k-point for the optics, 81 empty bands, spin-polarised): 2.3 min on 16 vCPUs (Intel Xeon).", "Together these used 2.7 vCPU-hours."]}}